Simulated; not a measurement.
{"formula": "AgAuP3", "space_group": "C2/m", "property": "effective masses", "method": {"name": "r²SCAN without spin–orbit coupling or phonons, as the bare bands' conductivity masses, averaged over each edge's carriers at 300 K", "program": "The DFT code and BoltzTraP2 26.3.1"}, "notes": ["A carrier's mass is the harmonic mean over directions.", "The distance to the next band is the least at one k-point, among the states within 0.1 eV of the edge.", "Spin–orbit coupling on its heavy atoms can change the masses markedly.", "Coordinates of k are in the reciprocal axes of the conventional cell."], "caution": "Some of these results are doubtful; see the notes after them.", "structure": {"cell": {"a": 5.829, "b": 14.81, "c": 4.727, "beta": 106.85}, "sites": [["Ag", "4e", 0.25, 0.25, 0], ["Au", "4h", 0, 0.1096, 0.5], ["P", "4i", 0.3171, 0, 0.0335], ["P", "8j", 0.1671, 0.3802, 0.681]], "relaxed_in": "r²SCAN", "starting_structure": "a calculated one, made by putting other elements into a structure from the Materials Project or the Crystallography Open Database and relaxing it with the learned potential PET-OMat"}, "values": {"electron_mass_mₑ": 0.22, "electron_masses_by_direction_mₑ": {"at 2° from [101]": 0.094, "at 10° from [10−1]": 0.5, "along b": 0.97}, "electron_density_of_states_mass_mₑ": 0.43, "effective_density_of_conduction_states_at_300_K_per_cm3": 7e+18, "conduction_bottom_at": "zone-boundary point k = (0, 0, 0.5)", "distance_to_the_next_conduction_band_eV": 0.67, "hole_mass_mₑ": 0.39, "hole_masses_by_direction_mₑ": {"at 5° from a": 0.24, "along b": 0.37, "at 5° from the normal to the ab plane": 1.2}, "hole_density_of_states_mass_mₑ": 0.45, "effective_density_of_valence_states_at_300_K_per_cm3": 7.6e+18, "valence_top_at": "Γ", "distance_to_the_next_valence_band_eV": 0.66}, "ground_state": {"method": "r²SCAN", "program": "dft", "energy_above_hull_meV_per_atom": 7, "magnetic_order": "none"}, "notes_on_the_results": {"notes": ["The gap of these bands, 0.22 eV, is well under HSE06's with spin–orbit coupling, 0.55, so a light band's mass is probably too light.", "The remaining notes are on the crystal's structure and ground state.", "The crystal lies 7 meV per atom above another structure of this formula, one from our own calculations in space group C2/m too but with its atoms arranged differently.", "In r²SCAN, a gap as narrow as this crystal's is often half the real one, or less."], "on_the_method": {"known_error": "These bands' gap is far from HSE06's, which our tests don't cover, and a light band's mass can then be off by a factor of two or more."}}, "run_times": {"this_property": ["r²SCAN single point with band energies, 5 runs (10 atoms, 135 k-points): from 9 s (bands at 320 k-points) to 13 s (bands at 265 k-points) on 16 vCPUs (AMD EPYC), summing to 55 s.", "r²SCAN single point with band energies (10 atoms, 135 k-points, bands at 1 k-point): 9 s on 4 vCPUs (AMD EPYC).", "BoltzTraP2, band interpolation and Boltzmann transport (10 atoms, 2 bands, 608 irreducible k-points): 7 s on 4 vCPUs (AMD EPYC).", "Together these used 16 vCPU-minutes."]}}